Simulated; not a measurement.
{"formula": "RbAlF4", "space_group": "P4/mbm", "property": "surface energy and band edges", "of": {"face": "(1 0 1)", "termination": "half a plane of F, with half a plane of F at 0.30 Å, RbAl at 1.11 Å, 2 F at 1.96 Å, 2 F at 2.25 Å and RbAl at 3.10 Å beneath it as cut"}, "method": {"name": "r²SCAN on a slab, with HSE06 for the band edges that are marked so", "program": "dft", "known_error": "In our tests on ten faces, ionisation energies were on average 0.4 eV off in HSE06 and 0.8 in r²SCAN, and up to 1.1 and 1.7 too low (MgO), and seven faces' affinities 0.3 and 0.4 eV off on average, and up to 0.9 and 1.2; the surface energy is untested."}, "notes": ["The band edges are the crystal's own, and leave out the face's states in the gap.", "The cut isn't flat, but goes round some atoms.", "The cut breaks 19.3 Rb–F (2.91 Å) and 4.8 Al–F (1.84 Å) bonds per nm², for the two new faces together.", "The slab is bare and stoichiometric. A learned potential (PET-OMat) chose its cut and starting positions, from which r²SCAN relaxed it, with its middle held. A reconstruction may have been missed.", "The remaining notes are on the crystal's structure and ground state.", "The gap of a halide in r²SCAN is typically 25 to 35% too narrow, by our tests."], "caution": "Some of these results are doubtful; see the notes after them.", "values": {"surface_energy_J_per_m2": 0.57, "ionisation_energy_eV": 9.06, "electron_affinity_eV": 0.87, "ionisation_energy_hse06_eV": 10.18, "electron_affinity_hse06_eV": 0.66, "gap_at_face_eV": 7.13, "filled_surface_states_above_valence_top_eV": 0.7, "empty_surface_states_below_conduction_bottom_eV": 0.36, "tensile_surface_stress_averaged_over_directions_N_per_m": 0.1, "outer_atoms_move_out_from_slab_middle_A": {"F": 0.17}}, "structure": {"cell": {"a": 5.112, "c": 6.287}, "sites": [["Rb", "2c", 0, 0.5, 0.5], ["Al", "2a", 0, 0, 0], ["F", "4e", 0, 0, 0.2804], ["F", "4g", 0.2054, 0.7054, 0]], "relaxed_in": "r²SCAN", "starting_structure": "a measured one from the Crystallography Open Database", "slab": {"atoms": 60, "thickness_A": 19.8, "surface_cell": {"a": 5.11, "b": 8.1, "gamma": 90.0}}}, "ground_state": {"method": "r²SCAN", "program": "dft", "energy_above_hull_meV_per_atom": 0, "magnetic_order": "none"}, "notes_on_the_results": {"notes": ["The lowest of the face's empty states lies only 1.23 eV under the vacuum level, and so may reach well outside the face.", "The gap is wider than any in our tests, so the band edges may be off by more than in those."]}, "run_times": {"this_property": ["The learned potential PET-OMat, first guess at the structure, which DFT may not use (12 atoms): 9 s on 4 vCPUs (AMD EPYC).", "The learned potential PET-OMat, screening and relaxations of candidate slabs, 3 runs (at most 128 atoms): from 1.7 min (1 face) to 12 min (12 faces) on 16 vCPUs (AMD EPYC), summing to 19 min.", "r²SCAN relaxation in a fixed cell, 6 runs (cell with vacuum): from 8 s (24 atoms, 16 k-points, 5 steps) to 47 s (36 atoms, 8 k-points, 8 steps) on 16 vCPUs, summing to 2.0 min.", "r²SCAN single point, 10 runs: from 3 s (12 atoms, 4×4×4 k-mesh) to 24 s (36 atoms, 16 k-points, cell with vacuum) on 4 vCPUs (AMD EPYC), summing to 1.8 min.", "r²SCAN single point, 2 runs (12 k-points, cell with vacuum): 8 s (36 atoms) and 28 s (60 atoms) on 16 vCPUs.", "r²SCAN single point with band energies, 3 runs (cell with vacuum): from 27 s (36 atoms, 16 k-points, bands at 17 k-points) to 44 s (60 atoms, 12 k-points, bands at 22 k-points) on 16 vCPUs, summing to 1.9 min.", "r²SCAN single point with band energies, 2 runs (12 atoms, bands at 1 k-point): 3 s (32 k-points) and 3 s (54 k-points) on 4 vCPUs (AMD EPYC).", "HSE06 single point (12 atoms, 32 k-points): 7 s on 16 vCPUs (Intel Xeon).", "HSE06 single point, 3 runs (cell with vacuum): from 15 s (24 atoms, 6 k-points) to 33 s (36 atoms, 6 k-points) on 16 vCPUs, summing to 73 s.", "Together these used 6.7 vCPU-hours.", "These runs were for 3 cuts of its faces together."]}}